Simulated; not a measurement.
{"formula": "DyMo2SbO9", "space_group": "C2/c", "property": "Bader charges", "method": {"name": "r²SCAN, with Bader's analysis of the density", "program": "our DFT code", "known_error": "In our tests on ten compounds of lanthanides with 4f in the core, our DFT code's charge on the lanthanide was 0.03 to 0.08 e higher than VASP's, and no other element's differed by more."}, "notes": ["Sites are numbered by element in the order of the structure's list, and are given only where an element's atoms differ by 0.05 e or more.", "A Bader charge is not an oxidation state: in a salt it's usually smaller, and in an alloy it also counts how the atoms share the space.", "Our own script averages the atoms' charges, and gives any maximum of the density on a bond between two like atoms of a non-metal or metalloid to those atoms.", "The values leave out spin–orbit coupling.", "The remaining notes are on the crystal's structure and ground state.", "Dy is calculated as trivalent, with its 4f electrons held in the core, so their moment and levels are left out. Its PAW file is pslibrary's, regenerated with an added f projector that was set by agreement with VASP.", "The gap in r²SCAN is usually too narrow, but the 4f levels that are left out, above all Pr's and Tb's, can really lie inside a wide gap, and make the real one narrower still.", "The ground state's values with spin–orbit coupling are our DFT code's without it, plus the changes that VASP finds in r²SCAN, since our DFT code can't add it with our PAW files that hold 4f electrons in the core."], "structure": {"cell": {"a": 12.901, "b": 14.098, "c": 10.708, "beta": 123.9}, "sites": [["Dy", "4e", 0, 0.1259, 0.25], ["Dy", "4e", 0, 0.6712, 0.25], ["Mo", "8f", 0.1533, 0.1066, 0.0266], ["Mo", "8f", 0.2462, 0.1882, 0.6956], ["Sb", "8f", 0.1352, 0.4821, 0.5345], ["O", "8f", 0.0183, 0.4416, 0.6012], ["O", "8f", 0.0808, 0.0143, 0.8988], ["O", "8f", 0.0831, 0.2141, 0.9339], ["O", "8f", 0.1175, 0.2625, 0.2725], ["O", "8f", 0.1339, 0.0881, 0.1757], ["O", "8f", 0.1401, 0.1651, 0.5042], ["O", "8f", 0.1785, 0.2693, 0.7545], ["O", "8f", 0.1873, 0.4085, 0.9229], ["O", "8f", 0.2135, 0.423, 0.2014]], "relaxed_in": "r²SCAN", "starting_structure": "a calculated one from the Materials Project"}, "values": {"mean_charges_e": {"Dy": 2.34, "Mo": 2.75, "Sb": 2.02, "O": -1.1}, "charges_of_unlike_sites_e": {"O1": -1.3, "O2": -1.0, "O3": -1.07, "O4": -1.01, "O5": -1.07, "O6": -1.04, "O7": -1.06, "O8": -1.16, "O9": -1.16}, "mean_basin_volumes_Å3": {"Dy": 13.1, "Mo": 11.0, "Sb": 22.4, "O": 16.0}}, "ground_state": {"method": "r²SCAN", "program": "our DFT code", "energy_above_hull_meV_per_atom": 0, "magnetic_order_without_4f_moments": "none"}, "run_times": {"this_property": ["Our DFT code, r²SCAN single point with Bader charges (52 atoms, 48 k-points): 31 s on 16 vCPUs (AMD EPYC)."]}}